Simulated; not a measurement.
{"formula": "Zn5SeS4", "space_group": "I-4m2", "property": "large polarons", "method": {"name": "r²SCAN, by Fröhlich's model and Feynman's solution of it, from the band masses, the Born charges and the vibrations at Γ", "program": "dft", "known_error": "In our tests on six simple semiconductors and halides, the electrons' coupling lay within 20% of the value that follows from measurements in five (listed by Devreese, arXiv:cond-mat/0004497) and was half of it in CuCl (whose measured phonon we took from memory), and holes, edges of d or f bands and compounds of Pb, Bi or Po weren't tested."}, "notes": ["Spin–orbit coupling is left out. Where an edge is made of the levels of Se, other than s levels, it can change that carrier's mass severalfold, and the other values change with the mass.", "Masses are in electron masses, at the polar phonons' energy from each band edge, and α is the Fröhlich coupling. The model leaves out short-range forces, which can trap a carrier whatever its α.", "The remaining notes are on the crystal's structure and ground state.", "The gap in r²SCAN is typically 20 to 30% too narrow, by our tests."], "structure": {"cell": {"a": 3.851, "c": 27.201}, "sites": [["Zn", "2a", 0, 0, 0], ["Zn", "4e", 0, 0, 0.1957], ["Zn", "4e", 0, 0, 0.4022], ["Se", "2c", 0, 0.5, 0.25], ["S", "4f", 0, 0.5, 0.0489], ["S", "4f", 0, 0.5, 0.6468]], "relaxed_in": "r²SCAN", "starting_structure": "a calculated one from the Materials Project"}, "values": {"electron_frohlich_coupling": 0.501, "electron_polaron_binding_meV": 20, "electron_polaron_mass_m_e": 0.2, "hole_frohlich_coupling": 1.02, "hole_polaron_binding_meV": 41, "hole_polaron_mass_m_e": 0.84, "mean_longitudinal_polar_phonon_meV": 40}, "ground_state": {"method": "r²SCAN", "program": "dft", "energy_above_hull_meV_per_atom": 6, "magnetic_order": "none"}, "notes_on_the_results": {"notes": ["ε∞ is 5.61 and ε₀ is 8.73, and 1/ε∞ − 1/ε₀, as a mean over directions, is 0.0636. The longitudinal polar modes that screen most lie at about 41 meV.", "Electrons, at Γ: the conductivity mass is 0.19, and α uses ⟨√m⟩² = 0.18. Summed over the polar modes, α is 0.50, and with a mean phonon of 40 meV the length √(ħ/2mω) is 22.9 Å. The polaron is bound by 20.2 meV, and its mass is 0.20.", "Holes, at Γ: the conductivity mass is 0.68, and α uses ⟨√m⟩² = 0.76, over 2 bands. Summed over the polar modes, α is 1.02, and with a mean phonon of 40 meV the length √(ħ/2mω) is 11.2 Å. The polaron is bound by 41.5 meV, and its mass is 0.84. With the band's anisotropy, the coupling adds to the polaron's mass, to first order, as α = 1.19 would in a round band. By direction and band, the masses run from about 0.16 to 4.6 or more, so one mass stands for them only roughly. The band is no ellipsoid, and by a rough estimate its warping could change the polaron's mass by a tenth to a fifth.", "Each band within 0.12 eV of an edge is calculated out to 0.4 Å⁻¹ from it, and interpolated smoothly between the calculated directions. The conductivity mass is from the carriers' mean squared speed in those bands, by Boltzmann's weights. Their kT is set to two fifths of the phonons' energy, so that a parabolic band's current would be carried at that energy.", "For the coupling and the range of masses, a band is taken as a parabola in each direction, which understates α and the polaron's mass where it flattens further out. Where it doesn't reach the phonons' energy, the parabola is fitted where it comes nearest to that, and is rough. In the coupling, a split-off band counts by its Boltzmann factor at 300 K, or is left out if it's over 0.04 eV away and flat in some direction. A polaron's mass is the conductivity mass times the factor that Feynman's whole solution gives for the ellipsoid that best fits its band."]}, "run_times": {"this_property": ["r²SCAN DFPT Γ-point phonons, permittivity and Born charges with their ground state (10 atoms, 81 k-points, 81-point k-mesh for the density and further k-points of its own for the field's response): 33 s on 16 vCPUs (AMD EPYC).", "r²SCAN single point with band energies (10 atoms, 49 k-points, bands at 49 k-points): 18 s on 4 vCPUs (AMD EPYC).", "Together these used 10 vCPU-minutes."]}}